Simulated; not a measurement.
{"formula": "Cu2Mn(PO4)2", "space_group": "P1", "property": "magnetic ordering temperature, exchange couplings and magnons", "method": {"name": "r²SCAN+U (U = 3 eV on Cu and 1.7 eV on Mn) fit to collinear orders' energies, with a classical Monte Carlo", "program": "The DFT code and UppASD 6.0.2", "known_error": "On oxides and fluorides with a U it was mostly too low, and came within a quarter of the measured ordering temperature for 7 of 9 in our first test but only 1 of 11 in a second, where it gave 0.1 to 2 times the measured one, and it was far too high for a ferromagnetic iodide."}, "notes": ["The couplings are from the energies of collinear orders, with the relaxed crystal held. 73 runs were made, in cells of up to 26 atoms. The k-meshes have 32 to 75 points.", "The magnons are from linear spin-wave theory without anisotropy.", "Without a U, this fit gave KCuF₃ five times its measured temperature, so with spins on Cu its temperatures may be far too high.", "The Curie–Weiss temperature is much rougher than an ordering temperature, and can have the wrong sign where couplings compete.", "A coupling's neighbours are the number of such pairs that an atom of its first site has, on average.", "With a U the couplings and magnons may still be too strong. Classical spins order too low, which can hide that in the temperature.", "An element's sites are numbered as they come in the structure.", "The remaining notes are on the crystal's structure and ground state.", "In our tests on ten oxides and oxychlorides of divalent Cu, the gap in r²SCAN with a U missed measured ones by 0.4 eV on average, and was from 1.0 too narrow to 0.4 too wide.", "r²SCAN+U can choose the wrong magnetic order, or give one to a crystal that really has none.", "Where Cu is beyond divalent, the gap and the moments can be false: r²SCAN with a U gave both to LaCuO₃, whose films are paramagnetic metals (Wang et al., arXiv:2504.07369, 2025)."], "caution": "The crystal's structure or ground state is in some doubt; see the notes after the results.", "values": {"neel_temperature_K": 43, "mean_field_temperature_K": 81, "curie_weiss_temperature_K": -60, "model_keeps_the_order": true, "magnon_bandwidth_meV": 49, "fastest_magnon_speed_km_per_s": 3.3, "slowest_magnon_speed_km_per_s": 0.88, "mean_spins_with_what_they_induce_μB": {"Cu1": 1.0, "Cu2": 1.0, "Mn": 5.0}, "chief_couplings": [{"pair": "Cu1–Mn", "distance_Å": 3.19, "neighbours": 1, "spins": "opposed", "J_meV": -7.1}, {"pair": "Cu1–Mn", "distance_Å": 4.49, "neighbours": 1, "spins": "parallel", "J_meV": -0.24}, {"pair": "Cu1–Mn", "distance_Å": 4.96, "neighbours": 1, "spins": "parallel", "J_meV": -0.06}, {"pair": "Cu1–Mn", "distance_Å": 5.09, "neighbours": 1, "spins": "opposed", "J_meV": -0.8}, {"pair": "Cu1–Mn", "distance_Å": 5.35, "neighbours": 1, "spins": "parallel", "J_meV": -1.0}, {"pair": "Cu1–Mn", "distance_Å": 6.55, "neighbours": 1, "spins": "parallel", "J_meV": -0.08}, {"pair": "Cu1–Cu2", "distance_Å": 3.2, "neighbours": 1, "spins": "opposed", "J_meV": -1.6}, {"pair": "Cu1–Cu2", "distance_Å": 3.78, "neighbours": 1, "spins": "opposed", "J_meV": 0.5}, {"pair": "Cu1–Cu2", "distance_Å": 3.95, "neighbours": 1, "spins": "opposed", "J_meV": 0.04}, {"pair": "Cu1–Cu2", "distance_Å": 4.44, "neighbours": 1, "spins": "parallel", "J_meV": 0.05}, {"pair": "Cu1–Cu2", "distance_Å": 5.34, "neighbours": 1, "spins": "parallel", "J_meV": -0.24}, {"pair": "Cu1–Cu2", "distance_Å": 6.07, "neighbours": 1, "spins": "opposed", "J_meV": -3.0}, {"pair": "Cu1–Cu2", "distance_Å": 6.6, "neighbours": 1, "spins": "parallel", "J_meV": -0.1}, {"pair": "Cu1–Cu2", "distance_Å": 6.64, "neighbours": 1, "spins": "parallel", "J_meV": -0.1}, {"pair": "Cu2–Mn", "distance_Å": 3.35, "neighbours": 1, "spins": "opposed", "J_meV": -8.5}, {"pair": "Cu2–Mn", "distance_Å": 3.68, "neighbours": 1, "spins": "opposed", "J_meV": -6.0}, {"pair": "Cu2–Mn", "distance_Å": 4.51, "neighbours": 1, "spins": "parallel", "J_meV": -0.3}, {"pair": "Cu2–Mn", "distance_Å": 5.24, "neighbours": 1, "spins": "parallel", "J_meV": -0.05}, {"pair": "Cu2–Mn", "distance_Å": 5.99, "neighbours": 1, "spins": "opposed", "J_meV": -5.2}, {"pair": "Cu2–Mn", "distance_Å": 6.51, "neighbours": 1, "spins": "parallel", "J_meV": -0.05}, {"pair": "Cu2–Mn", "distance_Å": 6.69, "neighbours": 1, "spins": "parallel", "J_meV": -0.06}, {"pair": "Cu2–Cu2", "distance_Å": 4.83, "neighbours": 2, "spins": "parallel", "J_meV": 0.5}, {"pair": "Cu2–Cu2", "distance_Å": 5.39, "neighbours": 2, "spins": "parallel", "J_meV": -0.2}, {"pair": "Mn–Mn", "distance_Å": 4.83, "neighbours": 2, "spins": "parallel", "J_meV": -1.6}, {"pair": "Mn–Mn", "distance_Å": 5.39, "neighbours": 2, "spins": "parallel", "J_meV": -0.11}, {"pair": "Mn–Mn", "distance_Å": 5.8, "neighbours": 2, "spins": "parallel", "J_meV": -0.11}, {"pair": "Mn–Mn", "distance_Å": 6.36, "neighbours": 2, "spins": "opposed", "J_meV": -0.42}, {"pair": "Cu1–Cu1", "distance_Å": 5.8, "neighbours": 2, "spins": "parallel", "J_meV": 0.38}, {"pair": "Cu1–Cu1", "distance_Å": 6.36, "neighbours": 2, "spins": "opposed", "J_meV": -0.9}]}, "structure": {"cell": {"a": 4.825, "b": 5.393, "c": 6.361, "alpha": 73.24, "beta": 86.8, "gamma": 68.95}, "sites": [["Cu", "1a", 0, 0, 0], ["Cu", "1a", 0.2663, 0.2384, 0.3133], ["Mn", "1a", 0.5604, 0.498, 0.625], ["P", "1a", 0.6364, 0.5651, 0.0959], ["P", "1a", 0.9091, 0.8893, 0.5337], ["O", "1a", 0.0421, 1.0056, 0.3127], ["O", "1a", 0.0973, 0.5889, 0.6429], ["O", "1a", 0.428, 0.8517, 0.9702], ["O", "1a", 0.5056, 0.4539, 0.3163], ["O", "1a", 0.5931, 0.9012, 0.481], ["O", "1a", 0.6647, 0.3579, 0.9615], ["O", "1a", 0.8966, 0.0771, 0.6806], ["O", "1a", 0.9417, 0.5736, 0.1443]], "relaxed_in": "r²SCAN+U (U = 3 eV on Cu and 1.7 eV on Mn)", "starting_structure": "a guess, made by putting other elements into another crystal's structure, and relaxing or resizing it with learned potentials"}, "ground_state": {"method": "r²SCAN+U", "program": "dft", "energy_above_hull_meV_per_atom": 7, "magnetic_order": "antiferromagnetic"}, "notes_on_the_results": {"notes": ["They are fitted to E = −Σ J e·e over pairs of unit vectors, so a positive J favours parallel spins. There are 39 couplings, out to 7.1 Å, which take in those of longer bonds. Of the couplings, 10 are too small to tell from none, and taken as none. The fit has no separate term for 3 bonds within that reach, the shortest at 6.15 Å, so their couplings are either missing or taken in by others. The fit misses the energies by 0.03 meV per spin, where those energies span 22 meV per spin.", "All of one atom's couplings add up to: Cu1 +12.7, Cu2 +23.5, Mn +22.8 meV. In such a sum each counts as positive where it favours this order. In the model, parallel spins lie 22 meV per spin above this order, with the structure held.", "In the model this order is stable against every small turn, so no spiral, canting or other order lies lower.", "With the same couplings, quantum spins that all had one S would have mean-field and Curie–Weiss temperatures (S + 1)/S times as large as these classical ones. But the model's moments differ in size, and if the real spins do too, no such factor holds.", "The remaining notes are on the crystal's structure and ground state.", "In rougher runs, whose k-points may differ, another magnetic order lies only 2.4 meV per Cu or Mn atom above the one that is given, and has a gap in r²SCAN+U that is about 0.4 eV narrower."]}, "run_times": {"this_property": ["r²SCAN+U single point, 69 runs (26 atoms, spin-polarised): from 9 s to 29 s (both of those: 36 k-points) on 16 vCPUs (AMD EPYC), summing to 22 min.", "r²SCAN+U single point, 4 runs (13 atoms, 75 k-points, spin-polarised): 27 to 32 s each on 4 vCPUs (AMD EPYC), summing to 2.0 min.", "UppASD, classical Heisenberg Monte Carlo temperature scan with the model's ground state and spin waves (6 spins and 58 couplings per cell, supercells of some thousands of spins): 26 s on 16 vCPUs (AMD EPYC).", "Together these used 6.0 vCPU-hours."]}}